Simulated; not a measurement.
{"formula": "LaPd5Sn2", "space_group": "Immm", "property": "relaxed structure and formation energy", "method": {"name": "r²SCAN", "program": "dft", "known_error": "On alloys and other crystals with few anions or none in our tests, it missed measured formation enthalpies by 0.05 eV per atom and volumes by 1.5% on average. Its competing phases and elements may have used any of our builds. Put on one zero, their energies agreed within 0.13 meV per atom in nine of ten, but about one magnetic run in fifty ended in another state."}, "notes": ["DFT took every step of the relaxation. No distortion of lower symmetry was looked for, except any that an order of spins or orbitals brings, so the crystal may be unstable against one.", "The values with spin–orbit coupling rest on a further run, with no atom moved. All the others leave it out.", "The hull is built from a list of measured and predicted phases of these elements, in the same method. Most of those were relaxed by a learned potential and then loosely by DFT, which in a few left the potential's cell as it was.", "In our tests the cohesive energies of 22 transition metals missed by 0.4 eV per atom on average, and a compound carries its elements' errors in proportion.", "The states at the Fermi level are averaged over about 0.1 eV.", "A label such as Pd1 counts that element's sites, in the structure's order.", "The formation energy is relative to double hcp La, fcc Pd (ferromagnetic in r²SCAN, unlike the real metal; the moments lower that metal by about 10 meV per Pd atom) and grey Sn.", "Our list of phases has no other structure of this formula, so none was compared.", "r²SCAN puts grey tin, the reference for Sn, about 0.1 eV per atom too far below white tin, the metal (against the real difference in Mehl et al., arXiv:2010.07168). So a metal's formation energy can be about 0.1 eV too high for each Sn atom, as our fit to measured intermetallics also finds, with a wide scatter. That changes its energy above the hull only where elemental Sn is a competing phase."], "caution": "Some of these results are doubtful; see the notes after them.", "structure": {"cell": {"a": 4.044, "b": 7.203, "c": 10.88}, "sites": [["La", "2a", 0, 0, 0], ["Pd", "2d", 0.5, 0, 0.5], ["Pd", "8l", 0, 0.1954, 0.3706], ["Sn", "4j", 0.5, 0, 0.2578]], "relaxed_in": "r²SCAN", "before_relaxation": {"source": "a calculated one from the Alexandria database", "space_group": "Immm", "cell": {"a": 4.045, "b": 7.16, "c": 11.185}, "sites": [["La", "2a", 0, 0, 0], ["Pd", "2d", 0.5, 0, 0.5], ["Pd", "8l", 0, 0.1991, 0.3732], ["Sn", "4j", 0.5, 0, 0.2603]]}}, "values": {"formation_energy_eV_per_atom": -0.624, "energy_above_hull_meV_per_atom": 104, "cohesive_energy_eV_per_atom": 4.49, "band_gap_eV": 0.0, "states_at_fermi_level_per_eV_per_atom": 0.6, "unenhanced_sommerfeld_coefficient_mJ_per_K2_per_mol_of_atoms": 1.41, "density_g_per_cm3": 9.52, "volume_Å3_per_atom": 19.81, "magnetic_order": "none", "formation_energy_with_spin_orbit_eV_per_atom": -0.62, "band_gap_with_spin_orbit_eV": 0.0, "states_at_fermi_level_with_spin_orbit_per_eV_per_atom": 0.6, "dimensions_of_bonding": 3, "is_polar": false, "nearest_neighbours_Å": {"Pd–Sn": 2.6, "La–Pd": 3.3}, "neighbours": {"La": "10 Pd (8 at 3.30 and 2 at 3.60 Å) and 4 Sn at 3.46 Å", "Pd1": "2 Sn at 2.63 Å, 8 Pd at 2.84 Å and 2 La at 3.60 Å", "Pd2": "3 Sn (1 at 2.60 and 2 at 2.75 Å), 4 Pd (2 at 2.82 and 2 at 2.84 Å) and 2 La at 3.30 Å", "Sn": "7 Pd (2 at 2.60, 1 at 2.63 and 4 at 2.75 Å) and 2 La at 3.46 Å"}, "lowest_mixture_of_other_formulas": [{"formula": "La2Pd9Sn3", "space_group": "Cmcm", "share_of_atoms": 0.7, "formation_energy_eV_per_atom": -0.752, "structure_is_by_analogy": true}, {"formula": "Pd2Sn", "space_group": "Pnma", "share_of_atoms": 0.15, "formation_energy_eV_per_atom": -0.528, "structure_is_from": "the Materials Project"}, {"formula": "LaPd3Sn2", "space_group": "Pnma", "share_of_atoms": 0.15, "formation_energy_eV_per_atom": -0.813, "structure_is_by_analogy": true}], "energy_above_that_mixture_meV_per_atom": 104, "lower_form_from_a_second_start": {"space_group": "Immm", "cell": {"a": 4.316, "b": 5.82, "c": 12.571}, "sites": [["La", "2a", 0, 0, 0], ["Pd", "2d", 0.5, 0, 0.5], ["Pd", "8l", 0, 0.2345, 0.3833], ["Sn", "4j", 0.5, 0, 0.2859]]}}, "notes_on_the_results": {"notes": ["Started from a learned potential's guess instead, DFT relaxes the crystal into another form, with space group Immm and 19.74 Å³ per atom, which is 25 meV per atom lower, and which the energy above the hull doesn't count.", "Neighbours in that form: La has 10 Pd (2 at 2.91 and 8 at 3.03 Å). Pd1 has 2 Sn at 2.69 Å, 2 La at 2.91 Å and 8 Pd at 2.95 Å. Pd2 has 3 Sn (1 at 2.63 and 2 at 2.83 Å), 5 Pd at 2.73 to 3.09 Å and 2 La at 3.03 Å. Sn has 7 Pd (2 at 2.63, 1 at 2.69 and 4 at 2.83 Å). The shortest Sn–Sn distance is 3.73 Å and La–Sn 3.96 Å.", "The other values and the later notes are of the crystal, and not of that form.", "No lower state came from starting with parallel spins."]}, "run_times": {"relaxation_and_ground_state": ["The learned potential PET-MAD, first guess at the structure, which DFT may not use (8 atoms): 14 s on 4 vCPUs (AMD EPYC).", "r²SCAN single point, 10 runs (8 atoms): from 9 s (192 k-points, light settings) to 28 s (540 k-points) on 4 vCPUs (Intel Xeon), summing to 3.2 min.", "r²SCAN relaxation, 2 runs (8 atoms, 5 steps): 9 s (240 k-points) and 9 s (288 k-points) on 16 vCPUs (Intel Xeon).", "r²SCAN relaxation (8 atoms, 96 k-points, 6 steps): 20 s on 4 vCPUs (Intel Xeon).", "r²SCAN single point with band energies (8 atoms, 300 k-points, bands at 233 k-points): 12 s on 16 vCPUs (Intel Xeon).", "r²SCAN single point with density of states (8 atoms, 135 k-points, 1,080-point k-mesh for the density of states): 9 s on 16 vCPUs (Intel Xeon).", "r²SCAN+SOC single point with density of states (8 atoms, 135 k-points, 1,080-point k-mesh for the density of states): 34 s on 16 vCPUs (Intel Xeon).", "Together these used 35 vCPU-minutes."]}}